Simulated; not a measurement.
{"formula": "La6NSe3S2", "space_group": "C2/m", "property": "optical response and colour of a metal", "method": {"name": "r²SCAN+rVV10", "program": "dft", "known_error": "In our tests on 21 metals, its reflectance near 633 nm missed the measured one by 4 percentage points in the median, but by 19 to 28 in copper, TiN and AuAl₂, and in an earlier test by 38 in VN."}, "notes": ["The spectrum is that of independent particles, without local fields or spin–orbit coupling. The free electrons' damping isn't calculated, but taken as 0.1 eV. The transitions between bands are smeared by 0.1 eV, and their lifetimes, which would smooth peaks and dips, are left out.", "A reflectance is a flat surface's at normal incidence, and the colour is that of its mirror reflection in daylight. They and ε are means over polarisations. The film is free-standing and has that mean ε, and the sunlight is AM1.5G. The sphere is far smaller than the wavelength, and a value for a range is a mean over photon energy. The dip is the lowest clear local minimum from 390 to 750 nm, and its place is only rough.", "r²SCAN+rVV10 misplaces the f levels of La, so the transitions from or to them are unreliable.", "The lowest plasmon is taken as the first energy at which ε₁ rises through zero with an ε₂ under 2, or under 5 if that zero is sharp. The strongest peak of energy loss can lie far higher."], "structure": {"cell": {"a": 7.165, "b": 12.383, "c": 7.284, "beta": 109.1}, "sites": [["La", "4i", 0.237, 0, 0.7787], ["La", "8j", 0.2277, 0.1557, 0.2175], ["N", "2a", 0, 0, 0], ["Se", "2d", 0, 0.5, 0.5], ["Se", "4h", 0, 0.1731, 0.5], ["S", "4g", 0, 0.3341, 0]], "relaxed_in": "r²SCAN+rVV10", "starting_structure": "a calculated one from the Alexandria database"}, "values": {"unscreened_plasma_energy_of_free_electrons_eV": 2.93, "least_unscreened_plasma_energy_over_polarisations_eV": 2.29, "polarisation_of_plasmon_and_onset": "in the direction in which the crystal conducts best", "lowest_plasmon_eV": 2.1, "interband_onset_eV": null, "width_of_clear_window_above_plasmon_eV": 0.0, "reflectance_percent": {"450 nm": 15, "550 nm": 10, "633 nm": 37, "650 nm": 44}, "permittivity_at_633_nm": {"ε1": -1.1, "ε2": 2.1}, "dip_in_reflectance": {"wavelength_nm": 540, "reflectance_percent": 10}, "interband_ε2": {"0.5 eV": 83, "0.75 eV": 43, "1 eV": 20, "1.25 eV": 8.3, "1.5 eV": 4.2, "2 eV": 2.0, "3 eV": 2.9, "5 eV": 6.1}, "plasmonic_quality_−ε1/ε2_at_633_nm": 0.53, "colour_CIELAB": {"L*": 46, "a*": 30, "b*": 1, "C*": 30}, "sunlight_absorbed_by_an_opaque_piece_percent": 49, "daylight_through_a_10_nm_film_percent": 81, "width_of_hyperbolic_range_eV": 0.0, "absorption_of_a_small_sphere_in_water_um2_per_um3": {"400 to 700 nm": 23, "700 to 1350 nm": 18}, "mean_interband_ε2_from_800_to_2500_nm": 29}, "ground_state": {"method": "r²SCAN+rVV10", "program": "dft", "energy_above_hull_meV_per_atom": 24, "magnetic_order": "none"}, "notes_on_the_results": {"notes": ["The free electrons' plasma energy is 2.93 eV (3.2 along a, 3.2 along b and 2.3 perpendicular to the ab plane). The plasmon is given for light polarised in the direction in which the crystal conducts best. That polarisation's ε₁ first rises through zero at 0.36 eV, but with an ε₂ of 64 that is too damped to count as a plasmon. The lowest zero that is sharp, or has little loss, is the plasmon at 2.10 eV.", "Up to 8 eV, the mean ε₂ of the transitions between bands has local peaks of 86 at 0.6 eV and 8.4 at 6.7 eV. For light polarised in the direction in which the crystal conducts best, the ε₂ of the transitions between bands is already over 1 at 0.3 eV, the lowest energy that is looked at, so no onset is given. It is over 1 at the plasmon, so no clear window, in which it would stay under 1, opens there.", "At 633 nm, depending on the polarisation, the reflectance runs from 33 to 39%, a contrast of 6 points.", "Between 0.5 and 5 eV, a small sphere of it in water absorbs with its most prominent peak at 1.78 eV, where its cross-section for each volume is 80 μm² per μm³ and ε is −3.3 + 2.0i for the polarisation that absorbs most. The sphere's plasmon needs ε₁ near −3.5 and a small ε₂.", "From 0.52 eV to 0.83 eV, ε₁ is negative for one polarisation and positive for another, and that is the widest of several such stretches. But to count as hyperbolic it has to be larger in size than ε₂ in both, and no such range is 0.05 eV wide. Within that stretch it comes nearest at 0.63 eV, where ε is −59 + 86i along b and 24 + 38i perpendicular to the ab plane."]}, "run_times": {"this_property": ["r²SCAN+rVV10 single point with independent-particle optics (12 atoms, 6×6×6 k-mesh, 224 bands, k·p interpolation between the k-points): 96 s on 16 vCPUs (AMD EPYC)."]}}